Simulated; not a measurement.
{"formula": "CaAuF6", "space_group": "P-1", "property": "refractive index and optical absorption", "method": {"name": "r²SCAN by independent particles, moved to HSE06's gap, without excitons, local fields, phonons or spin–orbit coupling", "program": "dft", "known_error": "We have no test on magnets, and in our tests on 54 other crystals with direct gaps over 1.2 eV, it missed the refractive index measured below the gap by 3% on average."}, "notes": ["The onsets share the error of HSE06's gap. We have no test on such magnets, and in our tests on 44 magnetic insulators of 3d metals HSE06 missed the measured gap by 0.7 eV on average.", "The remaining notes are on the crystal's structure and ground state.", "r²SCAN can choose the wrong magnetic order, or give one to a crystal that really has none."], "caution": "Some of these results are doubtful; see the notes after them.", "values": {"refractive_index_at_long_wavelengths": 1.89, "electronic_permittivity": 3.57, "refractive_index_at_589_nm": 2.24, "refractive_index_at_589_nm_by_polarisation": {"at 27° from a": 1.72, "at 35° from b": 1.74, "at 55° from b": 3.02}, "birefringence_at_long_wavelengths": 0.565, "birefringence_at_589_nm": 1.301, "abbe_number": null, "onset_of_direct_absorption_at_1_per_μm_eV": 2.52, "onset_above_band_gap_eV": 0.04, "onset_of_direct_absorption_at_10_per_μm_eV": 2.52, "direct_absorption_at_589_nm_per_μm": 0, "efficiency_of_an_ideal_solar_cell_0.5_μm_thick_by_direct_absorption_percent": 7.5}, "structure": {"cell": {"a": 4.226, "b": 5.304, "c": 5.633, "alpha": 96.79, "beta": 111.68, "gamma": 101.35}, "sites": [["Ca", "1a", 0, 0, 0], ["Au", "1g", 0, 0.5, 0.5], ["F", "2i", 0.0726, 0.6804, 0.2379], ["F", "2i", 0.2576, 0.2537, 0.4405], ["F", "2i", 0.3823, 0.7904, 0.8485]], "relaxed_in": "r²SCAN", "starting_structure": "a calculated one from the Alexandria database"}, "ground_state": {"method": "r²SCAN", "program": "dft", "energy_above_hull_meV_per_atom": 67, "magnetic_order": "antiferromagnetic"}, "notes_on_the_results": {"notes": ["Every transition is moved up by 1.33 eV, which makes the least direct gap 2.52 eV, as in HSE06. The band gap in HSE06 is 2.48 eV, and without phonons nothing is absorbed between the two.", "The transition across r²SCAN's least direct gap is weak: its Kane energy 2|p|²/m is 0.52 eV, as a mean over polarisations. No transition at that point up to 3.0 eV higher has a mean Kane energy of 1 eV. But absorption is strong just above that gap, so the transition across the least direct gap doesn't describe the edge.", "Some polarisation reaches 1 per μm at 2.52 eV, but from 3.45 to 3.66 eV none does, and only at 4.19 eV do they all. The first polarisation lies at 56° from b and the last at 10° from a, 88° apart. In between, the strongest absorption falls back to 0.01 per μm, at 3.58 eV.", "Up to 10 eV, the mean ε₂, smoothed by 0.1 eV, has 5 peaks, of which the lowest in energy and the most prominent are 9.0 at 2.6 eV, 4.5 at 4.4 eV, 1.8 at 6.2 eV and 6.0 at 7.4 eV.", "The mean index rises by 1.8643 from 656 to 486 nm, for an Abbe number of 0.7, which doesn't count, since the crystal absorbs at or near those wavelengths.", "Sunlight (AM1.5G) offers 6.5 mA/cm² above the band gap of 2.48 eV, of which a film 500 nm thick on a mirror, with no reflection at its front, absorbs 3.8. With only the radiative loss of a perfect absorber with that gap, a film's efficiency would be 7.5%. That is as uncertain as the absorption near the edge.", "The shift exceeds the gap that it corrects, so the strength of the absorption near the edge is uncertain. Where that absorption is strong, the index is uncertain too, even at long wavelengths. In a magnet one shift for all transitions is crude, and those within an ion's own shell, which colour many such crystals, are missing. If p, d or f levels of Au form a band edge, spin–orbit coupling mixes them, which can brighten a weak or forbidden transition, though not one that parity forbids, and can shrink the spread between polarisations.", "A weaker band lies below the main absorption, and the onset at 1 per μm may be either's.", "The remaining notes are on the crystal's structure and ground state.", "The crystal's relaxation began in space group R-3 with 8 atoms in the primitive cell, and didn't keep that symmetry.", "Without a U, the gap in r²SCAN of a compound with moments on an open d shell can be several times too narrow."]}, "run_times": {"this_property": ["HSE06 single point with band energies (16 atoms, 40 k-points, bands at 8 k-points, spin-polarised): 47 s on 16 vCPUs (AMD EPYC).", "r²SCAN single point with independent-particle optics (16 atoms, 192 k-points, 96-point k-mesh for the optics, 130 bands, k·p interpolation between the k-points, spin-polarised): 44 s on 16 vCPUs (AMD EPYC).", "r²SCAN single point with independent-particle optics (16 atoms, 192 k-points, 1 k-point for the optics, 31 empty bands, spin-polarised): 36 s on 16 vCPUs (AMD EPYC).", "Together these used 34 vCPU-minutes."]}}